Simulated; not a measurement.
{"material": "amorphous SiO₂/largely crystalline HfO₂ with an oxide layer of 50% Dy and 50% V", "family": "dipole layers between amorphous silica and largely crystalline hafnia", "design": {"dopant": "Dy", "codopant": "V", "share": 50}, "added_cations_1e14_per_cm2": {"Dy": 3.63, "V": 3.63}, "method": "Learned potentials made this structure. NEP89 quenched the two films, and PET-MAD relaxed them, and then, with every mass set to 25 u, melted the middle of the stack at 5000 K, held it at 3200 K for 4.5 ps, cooled it to 1400 K in 9 ps and then to 100 K, and relaxed it. r²SCAN in our DFT code at 500 eV (PAW, Γ point, dipole correction) then relaxed it for up to 12 steps, towards 0.12 eV/Å. Atoms tagged 0 stayed where the potentials put them, and those tagged 2 moved as one body. The undoped stacks' and crystalline oxides' values were calculated beforehand in our DFT code, with the same PAW files. A threshold shift is the vacuum step of a blank, which is the same stack with a layer of HfO₂, less this stack's. The learned potential is poor for open 4f shells, so it melted Y in place of Dy, and only the DFT relaxation tells the two apart. There Dy is trivalent, with its 4f electrons held in the core, so their levels are left out of the gap.", "check_against_measurements": "This method missed its check: for six elements, differences between mean shifts were 0.32 V off, where 0.25 was allowed and predicting no change gives 0.44. That supports a large change's direction, and not its size. The other quantities are unchecked. Measured with Dy alone, in other stacks: about −0.25 V from a 1 nm cap, of which an unknown share reached the interface (Van Elshocht et al., Journal of Vacuum Science and Technology B 27, 209, 2009). No measured shift was compared for V.", "limits": "There is no silicon channel, gate metal or fixed charge, and the layer was put at the interface by hand. The potentials have no explicit long-range electrostatics. PET-MAD's energies favour large dipoles more than r²SCAN's do, so it probably exaggerates differences between layers. The slab's free faces can set its gap. The melt's height is fixed by an assumed volume for each oxide, which the added thickness mostly repeats.", "note": "This is one small glass. Its step scatters from glass to glass by 0.6 to 1.2 V, depending on the layer, so only the mean of many is a prediction. A state's shares are as our DFT code divides it among the atoms, and another division would give other shares.", "caution": "Some of these results are doubtful; see the notes after them.", "zero_of_the_shifts": "The blank only adds HfO₂ to HfO₂, which should shift nothing, yet its vacuum step lies 0.26 ± 0.05 V from that of the stack with no layer, for an unknown cause. So the zero of these shifts is unsure by about that much, and those from the blank were mostly more negative than the measured ones.", "threshold_shift_of_all_cells_V": {"mean": -0.297, "standard_error": 0.083, "cells": 126, "mean_from_the_stack_with_no_layer": -0.037}, "left_out_of_the_mean_because": "the gap was under 0.2 eV", "r2SCAN": {"vacuum_step_hafnia_less_silica_eV": -3.31, "slab_gap_eV": 0.034, "highest_filled_state_shares": {"O": 0.94, "Si": 0.06, "Hf": 0.0, "V": 0.0, "Dy": 0.0}, "lowest_empty_state_shares": {"O": 0.26, "Si": 0.01, "Hf": 0.0, "V": 0.72, "Dy": 0.01}, "threshold_shift_V": 1.81, "largest_force_left_eV_per_angstrom": 0.097, "dopants": {"Dy": {"effective_coordination_number": 4.99, "oxygen_bond_angstrom": 2.22, "share_of_its_oxygens_on_Si": 0.35, "share_of_its_oxygens_on_Hf": 0.35}, "V": {"effective_coordination_number": 3.84, "oxygen_bond_angstrom": 1.719, "share_of_its_oxygens_on_Si": 0.38, "share_of_its_oxygens_on_Hf": 0.31}}, "Si_O_Si_bridges": 42, "oxygens_on_one_Si": 13, "O_O_bonds": 0}, "structure_from_the_learned_potentials": {"cell_angstrom": [10.5, 10.5, 30.0], "elements": "O Si O O O O Si O O O Si O O O Si O O Si O Si O Si O O O Si O Si Si O Si Si O O O O Si O O O O O Si O O O O O Si Si Si Si O O O O O O O O Si O O Si Si Si O O Si O Si O O Hf O Hf Hf Hf Hf O Hf O Hf Hf O O Hf O Hf O Hf O Hf O O Hf O O O Hf O Hf O O O O O O O O O O Hf O O O O O O O O O O O Hf Hf Hf O Hf O O Hf O O O O Hf O Hf O Hf O O O V O Dy V O O O Dy Dy O V O O O O Dy O V O O O O O O", "tags": "010100001001101001000101011101000010001111011110110101011011111010010011112211221221121212112222111112212221122121222111122212211112121112222121111111111111111111111111", "positions_angstrom": [[2.121, 7.28, 5.453], [6.12, 8.087, 10.095], [10.264, 1.556, 8.188], [6.148, 1.17, 11.952], [2.691, 8.242, 7.943], [8.355, 8.876, 7.008], [4.831, 10.38, 6.337], [0.05, 10.174, 6.227], [9.729, 3.504, 9.947], [6.27, 8.581, 8.576], [0.687, 0.964, 6.964], [2.789, 0.302, 14.823], [1.534, 2.548, 10.056], [10.127, 7.461, 5.824], [8.925, 8.783, 13.208], [0.096, 8.623, 8.24], [5.405, 4.219, 6.603], [4.097, 5.962, 9.887], [1.073, 3.748, 7.793], [0.381, 2.865, 8.947], [3.674, 9.359, 5.758], [6.658, 2.444, 12.727], [3.021, 3.514, 5.93], [7.402, 7.136, 10.466], [0.8, 4.905, 5.469], [5.654, 4.275, 17.06], [4.023, 5.517, 13.631], [1.924, 0.304, 13.473], [0.868, 6.426, 6.037], [2.612, 6.093, 9.417], [1.425, 3.586, 6.218], [3.498, 0.993, 8.56], [4.831, 1.484, 5.863], [4.603, 10.494, 7.929], [6.193, 9.353, 11.06], [6.742, 6.724, 6.846], [9.913, 8.779, 6.778], [4.023, 2.496, 8.162], [0.838, 0.126, 10.732], [1.324, 8.036, 10.228], [5.381, 9.797, 13.619], [5.424, 3.412, 13.016], [6.857, 8.356, 7.09], [4.721, 7.378, 10.452], [9.973, 8.715, 11.978], [8.978, 5.408, 11.609], [4.264, 4.85, 11.092], [1.055, 6.288, 7.656], [0.88, 9.096, 11.323], [4.998, 4.914, 12.509], [1.317, 7.613, 8.546], [7.721, 6.413, 11.867], [0.813, 2.128, 5.815], [8.094, 7.401, 13.077], [2.126, 0.716, 7.707], [1.828, 9.384, 12.71], [3.364, 0.738, 10.131], [6.137, 9.443, 6.094], [7.923, 3.049, 11.931], [7.927, 10.033, 12.944], [2.006, 1.241, 10.843], [4.919, 8.332, 17.412], [2.494, 4.665, 18.918], [5.452, 5.758, 7.216], [6.379, 10.135, 12.428], [3.242, 7.932, 6.425], [4.287, 6.706, 6.61], [2.362, 1.472, 12.42], [4.372, 2.923, 6.618], [5.309, 5.519, 8.823], [9.244, 3.844, 11.448], [6.432, 5.638, 12.41], [6.268, 9.702, 19.069], [8.031, 6.045, 18.85], [2.571, 3.432, 22.526], [4.321, 4.846, 23.012], [4.209, 5.822, 19.235], [9.497, 3.268, 20.383], [4.321, 10.093, 23.025], [6.075, 5.958, 22.731], [6.101, 8.286, 20.475], [9.57, 3.428, 22.53], [0.821, 4.843, 23.012], [2.593, 8.57, 20.452], [1.126, 6.136, 16.828], [2.571, 0.706, 22.729], [9.648, 8.461, 20.416], [4.32, 8.719, 24.497], [0.797, 0.683, 19.269], [7.817, 3.47, 24.484], [4.569, 0.379, 19.046], [6.952, 5.344, 17.062], [9.572, 2.177, 24.114], [2.57, 8.68, 22.542], [4.317, 3.474, 24.482], [0.822, 10.091, 23.025], [5.955, 7.514, 15.26], [10.353, 3.426, 12.67], [0.849, 2.055, 20.708], [0.79, 5.831, 19.194], [7.831, 2.047, 20.787], [7.823, 4.844, 23.015], [0.82, 6.278, 24.542], [6.826, 3.001, 16.663], [4.322, 1.035, 24.542], [6.068, 3.433, 22.528], [6.068, 8.681, 22.542], [0.766, 4.582, 20.845], [7.975, 7.309, 20.526], [0.822, 1.034, 24.543], [0.824, 3.472, 24.482], [6.06, 6.645, 19.178], [2.571, 7.425, 24.121], [6.208, 1.678, 18.938], [7.826, 6.277, 24.545], [9.571, 0.7, 22.734], [6.073, 0.706, 22.731], [0.795, 9.846, 20.887], [9.551, 1.843, 18.906], [7.955, 9.826, 20.925], [9.602, 9.851, 18.863], [9.572, 5.956, 22.727], [9.569, 8.677, 22.54], [4.321, 6.279, 24.541], [6.032, 3.116, 20.396], [7.82, 10.091, 23.027], [6.071, 2.182, 24.112], [9.44, 2.826, 15.357], [2.532, 3.181, 20.339], [7.69, 4.554, 20.559], [4.421, 3.554, 16.165], [2.572, 2.182, 24.111], [4.392, 9.761, 20.874], [2.57, 5.958, 22.726], [4.302, 4.54, 20.875], [9.778, 7.196, 18.689], [7.883, 0.616, 19.336], [7.821, 1.032, 24.547], [9.573, 7.424, 24.121], [0.821, 8.719, 24.497], [6.073, 7.427, 24.123], [4.194, 7.292, 20.641], [7.816, 8.718, 24.498], [8.094, 0.58, 16.694], [5.999, 7.167, 16.844], [9.629, 4.661, 18.848], [3.082, 5.265, 15.385], [7.864, 2.021, 15.8], [5.397, 4.084, 18.681], [4.401, 0.498, 17.034], [2.581, 10.03, 19.054], [4.468, 9.363, 15.409], [9.199, 8.984, 16.723], [9.548, 8.885, 14.678], [1.908, 7.632, 16.979], [2.114, 2.016, 18.416], [2.559, 7.27, 18.647], [7.187, 1.916, 14.238], [4.17, 1.985, 20.351], [2.991, 1.919, 16.391], [0.935, 8.98, 16.96], [0.235, 2.708, 14.199], [7.641, 7.677, 17.42], [0.903, 7.298, 20.621], [1.616, 3.362, 14.987], [2.94, 7.617, 15.636], [0.467, 1.007, 14.031], [4.595, 5.762, 17.051]]}, "structure_after_r2SCAN": {"cell_angstrom": [10.5, 10.5, 30.0], "elements": "O Si O O O O Si O O O Si O O O Si O O Si O Si O Si O O O Si O Si Si O Si Si O O O O Si O O O O O Si O O O O O Si Si Si Si O O O O O O O O Si O O Si Si Si O O Si O Si O O Hf O Hf Hf Hf Hf O Hf O Hf Hf O O Hf O Hf O Hf O Hf O O Hf O O O Hf O Hf O O O O O O O O O O Hf O O O O O O O O O O O Hf Hf Hf O Hf O O Hf O O O O Hf O Hf O Hf O O O V O Dy V O O O Dy Dy O V O O O O Dy O V O O O O O O", "tags": "010100001001101001000101011101000010001111011110110101011011111010010011112211221221121212112222111112212221122121222111122212211112121112222121111111111111111111111111", "positions_angstrom": [[2.121, 7.28, 5.453], [6.072, 8.073, 10.08], [10.264, 1.556, 8.188], [6.141, 1.209, 11.838], [2.691, 8.242, 7.943], [8.355, 8.876, 7.008], [4.831, 10.38, 6.337], [0.05, 10.174, 6.227], [9.716, 3.526, 9.913], [6.27, 8.581, 8.576], [0.687, 0.964, 6.964], [2.662, 0.219, 14.796], [1.507, 2.544, 10.081], [10.127, 7.461, 5.824], [8.886, 8.804, 13.102], [0.096, 8.623, 8.24], [5.405, 4.219, 6.603], [4.105, 5.91, 9.885], [1.073, 3.748, 7.793], [0.381, 2.865, 8.947], [3.674, 9.359, 5.758], [6.658, 2.451, 12.655], [3.021, 3.514, 5.93], [7.362, 7.149, 10.478], [0.8, 4.905, 5.469], [5.644, 4.241, 16.887], [4.022, 5.539, 13.576], [1.812, 0.253, 13.434], [0.868, 6.426, 6.037], [2.615, 6.01, 9.423], [1.425, 3.586, 6.218], [3.498, 0.993, 8.56], [4.831, 1.484, 5.863], [4.603, 10.494, 7.929], [6.087, 9.354, 11.025], [6.742, 6.724, 6.846], [9.913, 8.779, 6.778], [4.023, 2.496, 8.162], [0.844, 0.097, 10.671], [1.317, 7.976, 10.221], [5.313, 9.92, 13.556], [5.444, 3.409, 13.038], [6.857, 8.356, 7.09], [4.693, 7.335, 10.459], [9.873, 8.737, 11.83], [8.975, 5.429, 11.591], [4.308, 4.782, 11.068], [1.055, 6.288, 7.656], [0.829, 9.072, 11.259], [5.01, 4.896, 12.492], [1.317, 7.613, 8.546], [7.707, 6.414, 11.86], [0.813, 2.128, 5.815], [8.089, 7.399, 13.07], [2.126, 0.716, 7.707], [1.711, 9.327, 12.688], [3.37, 0.741, 10.133], [6.137, 9.443, 6.094], [7.918, 3.076, 11.886], [7.855, 10.024, 12.868], [1.998, 1.221, 10.823], [4.889, 8.284, 17.28], [2.491, 4.643, 18.726], [5.452, 5.758, 7.216], [6.317, 10.177, 12.349], [3.242, 7.932, 6.425], [4.287, 6.706, 6.61], [2.324, 1.414, 12.412], [4.372, 2.923, 6.618], [5.309, 5.519, 8.823], [9.237, 3.869, 11.404], [6.44, 5.625, 12.43], [6.279, 9.663, 18.892], [8.019, 6.021, 18.651], [2.574, 3.386, 22.335], [4.325, 4.8, 22.821], [4.206, 5.796, 19.052], [9.498, 3.233, 20.19], [4.324, 10.047, 22.834], [6.079, 5.912, 22.541], [6.097, 8.248, 20.289], [9.573, 3.382, 22.339], [0.824, 4.797, 22.821], [2.586, 8.534, 20.261], [1.071, 6.107, 16.687], [2.574, 0.66, 22.538], [9.643, 8.426, 20.227], [4.323, 8.673, 24.306], [0.802, 0.653, 19.097], [7.82, 3.424, 24.294], [4.585, 0.346, 18.871], [6.931, 5.325, 16.866], [9.575, 2.131, 23.923], [2.574, 8.634, 22.351], [4.321, 3.428, 24.292], [0.826, 10.045, 22.834], [5.91, 7.525, 15.095], [10.348, 3.439, 12.612], [0.86, 2.011, 20.539], [0.773, 5.796, 18.995], [7.844, 2.015, 20.6], [7.826, 4.798, 22.824], [0.824, 6.232, 24.352], [6.818, 2.966, 16.547], [4.325, 0.989, 24.351], [6.072, 3.387, 22.337], [6.072, 8.635, 22.351], [0.768, 4.54, 20.65], [7.975, 7.275, 20.332], [0.825, 0.988, 24.353], [0.827, 3.426, 24.292], [6.056, 6.604, 19.013], [2.575, 7.379, 23.93], [6.209, 1.645, 18.774], [7.83, 6.231, 24.355], [9.574, 0.654, 22.543], [6.077, 0.66, 22.541], [0.796, 9.807, 20.702], [9.57, 1.822, 18.724], [7.96, 9.791, 20.739], [9.61, 9.828, 18.694], [9.576, 5.91, 22.537], [9.573, 8.631, 22.35], [4.324, 6.233, 24.35], [6.032, 3.086, 20.212], [7.823, 10.045, 22.836], [6.075, 2.136, 23.922], [9.415, 2.829, 15.338], [2.535, 3.146, 20.144], [7.684, 4.521, 20.379], [4.407, 3.53, 16.01], [2.575, 2.136, 23.92], [4.397, 9.719, 20.688], [2.573, 5.912, 22.536], [4.299, 4.506, 20.69], [9.767, 7.179, 18.496], [7.888, 0.592, 19.143], [7.825, 0.986, 24.356], [9.576, 7.378, 23.93], [0.825, 8.673, 24.306], [6.076, 7.381, 23.932], [4.184, 7.259, 20.457], [7.82, 8.672, 24.308], [8.077, 0.531, 16.612], [5.973, 7.14, 16.668], [9.611, 4.635, 18.669], [3.019, 5.218, 15.279], [7.87, 1.982, 15.7], [5.389, 4.054, 18.507], [4.412, 0.467, 16.876], [2.588, 10.004, 18.882], [4.393, 9.335, 15.289], [9.188, 8.954, 16.582], [9.564, 8.942, 14.544], [1.864, 7.606, 16.823], [2.121, 1.997, 18.251], [2.545, 7.25, 18.468], [7.218, 1.853, 14.141], [4.167, 1.952, 20.173], [2.994, 1.892, 16.24], [0.923, 8.975, 16.813], [0.196, 2.708, 14.137], [7.612, 7.645, 17.246], [0.897, 7.256, 20.432], [1.601, 3.333, 14.905], [2.906, 7.564, 15.498], [0.367, 0.996, 13.946], [4.584, 5.737, 16.89]]}, "notes_on_the_results": {"known_limit": "Where our DFT code holds a lanthanide's 4f shell in the core, it uses pslibrary's PAW files with an added f projector. That projector was set by agreement with VASP, so a repeat in VASP isn't wholly independent. "}, "run_times": ["melt and quench of 2 cells with the learned potential PET-MAD, 64 runs (168 atoms): 2,543 to 5,725 s each on 4 vCPUs (AMD EPYC, Intel Xeon).", "r²SCAN relaxation in our DFT code, 128 runs (168 atoms): 115 to 1,198 s each on 16 vCPUs (AMD EPYC, Intel Xeon).", "HSE06 single point in our DFT code, 4 runs (168 atoms): 693 to 1,513 s each on 16 vCPUs (AMD EPYC, Intel Xeon)."]}